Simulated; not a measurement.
{"formula": "AlTaO4", "space_group": "C2/m", "property": "electric field gradients and quadrupole couplings", "method": {"name": "r²SCAN", "program": "dft", "known_error": "In our tests on 74 crystals, 83 quadrupole couplings of various elements lay typically 10% from the measured ones, and within 25% four times in five, though small ones can be far off."}, "notes": ["The gradients are for atoms at rest. Vzz is the tensor's principal value of largest size. A coupling is the size of eQVzz/h, for the isotope's tabulated quadrupole moment Q (Stone, IAEA, INDC(NDS)-0833, 2021). A site's number counts its element's sites in the structure's order.", "Spin–orbit coupling is left out, which can move the gradients at and beside Ta. In our tests it moved some heavy elements' by next to nothing, and Bi's in Bi₂Se₃ by over half.", "The remaining notes are on the crystal's structure and ground state.", "A real form can lie above another if it is made at high pressure or temperature. DFT can also misrank two forms, as r²SCAN puts rutile above anatase, and hcp Co above bcc.", "In a wide-gap oxide of Ti, V, Nb, Ta, Mo or W, the gap in r²SCAN is typically 0 to 15% below the measured edge of absorption, by our tests."], "caution": "Some of these results are doubtful; see the notes after them.", "structure": {"cell": {"a": 12.13, "b": 3.778, "c": 6.457, "beta": 107.69}, "sites": [["Al", "4i", 0.201, 0, 0.3208], ["Ta", "4i", 0.1057, 0, 0.7335], ["O", "4i", 0.0576, 0, 0.3646], ["O", "4i", 0.1414, 0, 0.0261], ["O", "4i", 0.2623, 0, 0.642], ["O", "4i", 0.3585, 0, 0.2975]], "relaxed_in": "r²SCAN", "starting_structure": "a measured one from the Crystallography Open Database"}, "values": {"sites": {"Al": {"Vzz_1e21_V_per_m2": -0.85, "asymmetry": 0.44, "Vzz_axis": "towards a neighbouring O", "isotope": "27Al", "quadrupole_coupling_size_MHz": 3.02, "highest_NQR_line_MHz": 0.874}, "Ta": {"Vzz_1e21_V_per_m2": 5.93, "asymmetry": 0.01, "isotope": "181Ta", "quadrupole_coupling_size_MHz": 455, "highest_NQR_line_MHz": 97.5}, "O1": {"Vzz_1e21_V_per_m2": 2.47, "asymmetry": 0.36, "isotope": "17O", "quadrupole_coupling_size_MHz": 1.53, "highest_NQR_line_MHz": 0.447}, "O2": {"Vzz_1e21_V_per_m2": 1.4, "asymmetry": 0.09, "isotope": "17O", "quadrupole_coupling_size_MHz": 0.868, "highest_NQR_line_MHz": 0.26}, "O3": {"Vzz_1e21_V_per_m2": -1.68, "asymmetry": 0.14, "isotope": "17O", "quadrupole_coupling_size_MHz": 1.04, "highest_NQR_line_MHz": 0.311}, "O4": {"Vzz_1e21_V_per_m2": -4.17, "asymmetry": 0.92, "isotope": "17O", "quadrupole_coupling_size_MHz": 2.58, "highest_NQR_line_MHz": 0.692}}}, "ground_state": {"method": "r²SCAN", "program": "dft", "energy_above_hull_meV_per_atom": 7, "magnetic_order": "none"}, "notes_on_the_results": {"notes": ["By Löwdin's projections, Al's p orbital along the axis of Vzz holds 0.43 electrons, and the two across it 0.42 each on average. These counts move charge from anions to cations, so they compare only between sites with like neighbours, and to about 0.03 electron. So small an imbalance says little about the gradient.", "Where the asymmetry is near 1, Vzz's sign and axis say little.", "The remaining notes are on the crystal's structure and ground state.", "The crystal lies 7 meV per atom above another structure of this formula, a measured one (COD 9004254) in space group Pbcn."]}, "run_times": {"this_property": ["r²SCAN single point with electric field gradients (12 atoms, 288 k-points): 12 s on 4 vCPUs (AMD EPYC).", "r²SCAN single point (12 atoms, 288 k-points): 15 s on 4 vCPUs (AMD EPYC).", "Together these used 1.8 vCPU-minutes."]}}